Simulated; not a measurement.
{"formula": "C12H20N6O2", "space_group": "P-1", "property": "Bader charges", "method": {"name": "r²SCAN+rVV10, with Bader's analysis of the density", "program": "our DFT code", "known_error": "In our tests on over 100 crystals, our DFT code's and VASP's mean charges of an element differed by 0.01 e in the median, and by about 0.3 e at most, in perchlorates, where our DFT code's match a calculation with all the electrons."}, "notes": ["Sites are numbered by element in the order of the structure's list, and are given only where an element's atoms differ by 0.05 e or more.", "A Bader charge is not an oxidation state: in a salt it's usually smaller, and in an alloy it also counts how the atoms share the space.", "Our own script averages the atoms' charges, and gives any maximum of the density on a bond between two like atoms of a non-metal or metalloid to those atoms.", "The remaining notes are on the crystal's structure and ground state.", "In a crystal of molecules, the gap in r²SCAN+rVV10 was typically 35 to 45% narrower than by G₀W₀ in our tests."], "values": {"mean_charges_e": {"C": 0.57, "H": 0.09, "O": -1.28, "N": -1.0}, "charges_of_unlike_sites_e": {"C1": 1.09, "C2": 0.34, "C3": 0.02, "C4": -0.01, "C5": 1.93, "C6": 0.02, "H1": 0.04, "H2": 0.02, "H3": 0.06, "H4": 0.0, "H5": 0.1, "H6": 0.54, "H7": 0.06, "H8": 0.06, "H9": 0.02, "H10": -0.02, "N1": -0.77, "N2": -1.31, "N3": -0.93}, "mean_basin_volumes_Å3": {"C": 7.5, "H": 6.0, "O": 17.0, "N": 12.8}}, "structure": {"cell": {"a": 6.296, "b": 7.164, "c": 7.663, "alpha": 93.66, "beta": 109.47, "gamma": 94.28}, "sites": [["C", "2i", 0.0316, 0.255, 0.4711], ["C", "2i", 0.1543, 0.8137, 0.8801], ["C", "2i", 0.2319, 0.6317, 0.9615], ["C", "2i", 0.2499, 0.3463, 0.4712], ["C", "2i", 0.3151, 0.895, 0.6342], ["C", "2i", 0.4703, 0.5967, 0.9692], ["H", "2i", -0.0135, 0.8359, 0.8854], ["H", "2i", 0.113, 0.5127, 0.8807], ["H", "2i", 0.2294, 0.4829, 0.4151], ["H", "2i", 0.2225, 0.638, 0.102], ["H", "2i", 0.2727, 0.9338, 0.9571], ["H", "2i", 0.3179, 0.913, 0.3605], ["H", "2i", 0.32, 0.2591, 0.3859], ["H", "2i", 0.3681, 0.3652, 0.6135], ["H", "2i", 0.4066, 0.2934, 0.9373], ["H", "2i", 0.4857, 0.6079, 0.8317], ["O", "2i", 0.5005, 0.0234, 0.2626], ["N", "2i", 0.0183, 0.774, 0.3798], ["N", "2i", 0.1434, 0.8143, 0.6874], ["N", "2i", 0.2348, 0.8636, 0.4464]], "relaxed_in": "r²SCAN+rVV10", "starting_structure": "a measured one from the Crystallography Open Database"}, "ground_state": {"method": "r²SCAN+rVV10", "program": "our DFT code", "energy_above_hull_meV_per_atom": 142, "magnetic_order": "none"}, "run_times": {"this_property": ["Our DFT code, r²SCAN+rVV10 single point with Bader charges (40 atoms, 144 k-points): 20 s on 16 vCPUs (AMD EPYC)."]}}